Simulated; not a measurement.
{"formula": "Li2Pd", "space_group": "P6/mmm", "property": "surface energy and work function", "of": {"face": "(1 0 -1 0)", "termination": "Li, with Pd at 1.22 Å beneath it as cut"}, "method": {"name": "r²SCAN on a slab", "program": "dft", "known_error": "In our r²SCAN tests, work functions were 0.2 eV too low on average and up to 0.7 (37 faces of 16 crystals), and five elements' mean surface energies within 21% of measurement; compounds' are untested."}, "notes": ["The surface stress is rough: in our test on one face of a metal, it went from 0.8 to 1.9 N/m with the mesh and the thickness.", "The cut breaks 35.3 Li–Pd (2.78 Å) and 17.7 Li–Li (2.44 Å) bonds per nm², for the two new faces together.", "The slab is bare and stoichiometric. A learned potential (PET-OMat) chose its cut and starting positions, from which r²SCAN relaxed it, with its middle held. A reconstruction may have been missed, and no other thickness was tried."], "caution": "Some of these results are doubtful; see the notes after them.", "structure": {"cell": {"a": 4.224, "c": 2.682}, "sites": [["Li", "2c", "1/3", "2/3", 0], ["Pd", "1b", 0, 0, 0.5]], "relaxed_in": "r²SCAN", "starting_structure": "a measured one from the Crystallography Open Database", "slab": {"atoms": 12, "thickness_A": 14.6, "surface_cell": {"a": 2.68, "b": 4.22, "gamma": 90.0}}}, "values": {"surface_energy_J_per_m2": 0.74, "work_function_eV": 2.85, "tensile_surface_stress_averaged_over_directions_N_per_m": 1.3, "outer_atoms_move_out_from_slab_middle_A": {"Li": 0.02}}, "ground_state": {"method": "r²SCAN", "program": "dft", "energy_above_hull_meV_per_atom": 0, "magnetic_order": "none"}, "notes_on_the_results": {"notes": ["Relaxed in a learned potential, the crystal itself gains a little by distorting, which may have lowered this surface energy by up to 0.04 J/m²."]}, "run_times": {"this_property": ["The learned potential PET-OMat, first guess at the structure, which DFT may not use (3 atoms): 6 s on 4 vCPUs (Intel Xeon).", "The learned potential PET-OMat, screening and relaxations of candidate slabs, 3 runs (at most 112 atoms): from 27 s (1 face) to 2.3 min (11 faces) on 16 vCPUs (AMD EPYC), summing to 3.5 min.", "r²SCAN relaxation in a fixed cell, 3 runs (cell with vacuum): from 8 s (18 atoms, 81 k-points, 4 steps) to 30 s (21 atoms, 81 k-points, 6 steps) on 16 vCPUs (Intel Xeon), summing to 50 s.", "r²SCAN single point, 4 runs: from 10 s (3 atoms, 4,225 k-points) to 53 s (12 atoms, 273 k-points, cell with vacuum) on 4 vCPUs (Intel Xeon), summing to 2.5 min.", "r²SCAN single point, 2 runs (169 k-points, cell with vacuum): 15 s (18 atoms) and 17 s (21 atoms) on 16 vCPUs.", "Together these used 89 vCPU-minutes.", "These runs were for 3 cuts of its faces together."]}}